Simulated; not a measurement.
{"material": "amorphous SiO₂/largely crystalline HfO₂ with an oxide layer of 50% Nb and 50% Tb", "family": "dipole layers between amorphous silica and largely crystalline hafnia", "design": {"dopant": "Nb", "codopant": "Tb", "share": 50}, "added_cations_1e14_per_cm2": {"Nb": 3.63, "Tb": 3.63}, "method": "Learned potentials made this structure. NEP89 quenched the two films, and PET-MAD relaxed them, and then, with every mass set to 25 u, melted the middle of the stack at 5000 K, held it at 3200 K for 4.5 ps, cooled it to 1400 K in 9 ps and then to 100 K, and relaxed it. r²SCAN in our DFT code at 500 eV (PAW, Γ point, dipole correction) then relaxed it for up to 12 steps, towards 0.12 eV/Å. Atoms tagged 0 stayed where the potentials put them, and those tagged 2 moved as one body. The undoped stacks' and crystalline oxides' values were calculated beforehand in our DFT code, with the same PAW files. A threshold shift is the vacuum step of a blank, which is the same stack with a layer of HfO₂, less this stack's. The learned potential is poor for open 4f shells, so it melted Y in place of Tb, and only the DFT relaxation tells the two apart. There Tb is trivalent, with its 4f electrons held in the core, so their levels are left out of the gap.", "check_against_measurements": "This method missed its check: for six elements, differences between mean shifts were 0.32 V off, where 0.25 was allowed and predicting no change gives 0.44. That supports a large change's direction, and not its size. The other quantities are unchecked. No measured shift was compared for Nb. No measured shift was compared for Tb.", "limits": "There is no silicon channel, gate metal or fixed charge, and the layer was put at the interface by hand. The potentials have no explicit long-range electrostatics. PET-MAD's energies favour large dipoles more than r²SCAN's do, so it probably exaggerates differences between layers. The slab's free faces can set its gap. The melt's height is fixed by an assumed volume for each oxide, which the added thickness mostly repeats.", "note": "This is one small glass. Its step scatters from glass to glass by 0.6 to 1.2 V, depending on the layer, so only the mean of many is a prediction. A state's shares are as our DFT code divides it among the atoms, and another division would give other shares.", "caution": "Some of these results are doubtful; see the notes after them.", "zero_of_the_shifts": "The blank only adds HfO₂ to HfO₂, which should shift nothing, yet its vacuum step lies 0.26 ± 0.05 V from that of the stack with no layer, for an unknown cause. So the zero of these shifts is unsure by about that much, and those from the blank were mostly more negative than the measured ones. This layer's mean shift is negative from the blank and positive from the stack with no layer, so the calculation doesn't show which way it moves a threshold.", "threshold_shift_of_all_cells_V": {"mean": -0.138, "standard_error": 0.072, "cells": 128, "mean_from_the_stack_with_no_layer": 0.127}, "r2SCAN": {"vacuum_step_hafnia_less_silica_eV": -0.225, "slab_gap_eV": 3.187, "highest_filled_state_shares": {"O": 0.95, "Si": 0.0, "Hf": 0.05, "Tb": 0.0, "Nb": 0.0}, "lowest_empty_state_shares": {"O": 0.34, "Si": 0.01, "Hf": 0.05, "Tb": 0.01, "Nb": 0.6}, "threshold_shift_V": -1.778, "largest_force_left_eV_per_angstrom": 0.102, "dopants": {"Nb": {"effective_coordination_number": 4.17, "oxygen_bond_angstrom": 1.888, "share_of_its_oxygens_on_Si": 0.12, "share_of_its_oxygens_on_Hf": 0.5}, "Tb": {"effective_coordination_number": 5.52, "oxygen_bond_angstrom": 2.282, "share_of_its_oxygens_on_Si": 0.5, "share_of_its_oxygens_on_Hf": 0.28}}, "Si_O_Si_bridges": 39, "oxygens_on_one_Si": 16, "O_O_bonds": 0}, "structure_from_the_learned_potentials": {"cell_angstrom": [10.5, 10.5, 30.0], "elements": "O O Si O Si Si Si O O O O Si O O O O O O O Si O Si O Si O Si Si O O Si O Si O O O O O Si O O Si O Si Si O O Si O O O O Si Si O O O Si O Si O O O O O O O O Si O Si Si O Hf O O Hf O Hf O O Hf O Hf O O O O O Hf Hf O O Hf O O O O Hf O O Hf O O O O O O O Hf Hf O O O O Hf O Hf O Hf Hf O O Hf Hf Hf O O Hf O O Hf O Hf O O O O Hf O Hf O O O O O O O O Tb O O O O Nb Nb O O O Tb Tb O Tb O O O Nb Nb O", "tags": "011100011011011010010101011011011011110001000101111110110001100010011101221111111222212112211211212112111122122121222221122211212222211122112121111111111111111111111111", "positions_angstrom": [[1.367, 3.552, 9.139], [5.942, 6.163, 10.404], [6.774, 5.017, 9.644], [2.736, 2.138, 13.939], [2.68, 0.043, 7.344], [1.785, 3.06, 7.643], [7.221, 2.867, 6.028], [4.124, 9.735, 12.837], [10.244, 8.356, 11.89], [1.906, 1.447, 7.576], [5.288, 0.022, 10.608], [3.144, 8.619, 12.204], [5.672, 4.278, 8.731], [0.034, 0.509, 11.288], [5.505, 6.785, 12.946], [3.459, 10.0, 8.69], [1.178, 2.896, 11.785], [0.466, 3.497, 6.718], [2.461, 7.602, 8.67], [10.461, 1.764, 12.268], [6.526, 1.433, 5.627], [0.449, 0.254, 14.968], [8.234, 2.994, 7.38], [6.836, 10.0, 10.63], [9.153, 5.465, 6.65], [5.714, 7.306, 11.471], [7.069, 1.051, 13.083], [6.089, 9.77, 6.861], [7.617, 0.561, 11.581], [4.509, 0.558, 11.928], [8.081, 5.749, 8.969], [0.478, 9.459, 11.032], [9.114, 2.62, 12.162], [5.876, 3.805, 6.241], [0.142, 1.334, 13.789], [4.286, 7.368, 18.058], [6.763, 8.517, 11.31], [0.903, 4.194, 10.535], [10.291, 7.312, 7.963], [7.688, 7.738, 7.438], [4.943, 3.433, 7.552], [7.244, 10.224, 13.944], [8.811, 6.591, 7.771], [9.366, 3.856, 6.498], [3.839, 0.305, 6.196], [4.1, 7.971, 10.895], [5.399, 0.698, 6.593], [1.369, 5.555, 11.165], [8.775, 5.267, 12.653], [8.357, 8.007, 14.566], [2.089, 9.373, 11.308], [4.768, 0.274, 20.022], [8.697, 4.078, 11.558], [5.242, 8.067, 8.651], [7.285, 3.981, 10.785], [9.805, 4.23, 10.391], [3.756, 8.474, 9.222], [8.5, 3.417, 5.108], [6.584, 8.789, 8.028], [3.264, 1.444, 11.471], [6.851, 3.722, 19.309], [1.533, 9.385, 7.048], [3.312, 3.668, 7.341], [7.314, 9.8, 9.077], [5.511, 1.426, 12.838], [0.505, 9.265, 9.44], [5.182, 1.82, 7.783], [8.104, 9.469, 15.075], [7.542, 2.256, 14.077], [2.817, 2.679, 12.45], [1.046, 8.33, 8.226], [9.518, 10.186, 15.425], [8.453, 9.617, 23.357], [4.955, 0.552, 24.884], [6.571, 9.005, 18.781], [6.782, 8.137, 20.666], [1.515, 9.601, 21.218], [7.634, 0.43, 18.063], [5.149, 9.666, 21.208], [2.008, 7.142, 19.771], [10.167, 10.273, 20.472], [10.2, 5.485, 23.076], [1.448, 4.366, 23.361], [3.203, 0.229, 23.073], [3.201, 5.476, 23.066], [7.238, 6.399, 19.749], [10.203, 0.234, 23.065], [3.793, 9.802, 19.177], [0.293, 2.078, 17.864], [6.703, 6.952, 24.458], [1.451, 0.551, 24.886], [1.628, 5.738, 17.264], [3.757, 5.473, 17.282], [1.448, 2.993, 24.835], [8.38, 9.37, 21.153], [0.785, 1.669, 20.022], [4.948, 2.994, 24.839], [8.124, 4.96, 18.252], [3.2, 2.95, 22.879], [3.626, 3.996, 12.168], [6.896, 2.597, 20.876], [8.45, 5.804, 24.892], [7.79, 2.035, 17.015], [3.534, 4.658, 19.183], [1.354, 4.055, 21.144], [3.231, 4.187, 15.853], [10.201, 8.207, 22.878], [6.702, 8.206, 22.875], [5.423, 5.324, 19.813], [10.202, 6.955, 24.464], [4.952, 5.803, 24.88], [5.146, 4.0, 21.248], [10.203, 2.958, 22.878], [8.35, 4.119, 21.298], [3.203, 6.949, 24.454], [3.202, 8.202, 22.87], [10.204, 1.701, 24.459], [6.704, 0.233, 23.067], [6.703, 1.699, 24.463], [2.739, 3.024, 20.101], [8.676, 1.564, 20.813], [8.453, 0.551, 24.885], [1.452, 9.616, 23.357], [3.202, 1.699, 24.463], [10.034, 3.157, 20.794], [6.201, 0.964, 19.503], [8.452, 8.246, 24.831], [0.665, 7.34, 18.341], [4.951, 8.244, 24.828], [8.454, 2.993, 24.833], [4.952, 4.361, 23.36], [6.703, 5.48, 23.069], [8.452, 4.368, 23.363], [1.134, 0.88, 16.302], [7.912, 4.567, 16.304], [5.283, 2.094, 16.152], [1.454, 8.245, 24.829], [4.953, 9.615, 23.357], [4.029, 1.588, 20.553], [3.159, 8.393, 20.639], [1.454, 5.804, 24.887], [2.257, 2.522, 18.162], [6.697, 2.954, 22.882], [4.903, 7.124, 20.729], [0.271, 3.306, 16.198], [1.535, 8.353, 16.745], [9.54, 6.281, 18.153], [5.905, 4.488, 14.666], [3.943, 5.325, 13.809], [9.669, 3.579, 18.789], [6.289, 7.257, 16.168], [7.221, 9.742, 16.463], [3.52, 6.801, 15.561], [6.742, 3.046, 15.62], [2.72, 8.495, 15.396], [10.299, 8.822, 19.228], [10.038, 5.992, 15.052], [5.664, 5.148, 17.753], [7.613, 6.058, 14.607], [0.26, 6.486, 12.836], [2.641, 7.563, 13.292], [3.132, 2.03, 16.024], [9.535, 0.553, 18.492], [1.502, 9.658, 14.375], [1.659, 5.07, 13.956], [5.497, 8.448, 17.199], [0.914, 4.94, 15.669], [4.161, 9.502, 16.081]]}, "structure_after_r2SCAN": {"cell_angstrom": [10.5, 10.5, 30.0], "elements": "O O Si O Si Si Si O O O O Si O O O O O O O Si O Si O Si O Si Si O O Si O Si O O O O O Si O O Si O Si Si O O Si O O O O Si Si O O O Si O Si O O O O O O O O Si O Si Si O Hf O O Hf O Hf O O Hf O Hf O O O O O Hf Hf O O Hf O O O O Hf O O Hf O O O O O O O Hf Hf O O O O Hf O Hf O Hf Hf O O Hf Hf Hf O O Hf O O Hf O Hf O O O O Hf O Hf O O O O O O O O Tb O O O O Nb Nb O O O Tb Tb O Tb O O O Nb Nb O", "tags": "011100011011011010010101011011011011110001000101111110110001100010011101221111111222212112211211212112111122122121222221122211212222211122112121111111111111111111111111", "positions_angstrom": [[1.367, 3.552, 9.139], [5.927, 6.175, 10.388], [6.767, 5.026, 9.647], [2.863, 2.291, 13.829], [2.68, 0.043, 7.344], [1.785, 3.06, 7.643], [7.221, 2.867, 6.028], [4.122, 9.822, 12.792], [10.25, 8.483, 11.918], [1.906, 1.447, 7.576], [5.321, 0.051, 10.578], [3.152, 8.687, 12.187], [5.672, 4.278, 8.731], [0.08, 0.598, 11.207], [5.521, 6.796, 12.94], [3.459, 10.0, 8.69], [1.2, 2.976, 11.732], [0.466, 3.497, 6.718], [2.461, 7.602, 8.67], [10.504, 1.83, 12.216], [6.526, 1.433, 5.627], [0.467, 0.267, 14.879], [8.234, 2.994, 7.38], [6.854, 9.998, 10.629], [9.153, 5.465, 6.65], [5.708, 7.312, 11.463], [7.068, 0.994, 13.082], [6.089, 9.77, 6.861], [7.666, 0.522, 11.597], [4.53, 0.628, 11.872], [8.081, 5.749, 8.969], [0.499, 9.533, 11.018], [9.147, 2.671, 12.162], [5.876, 3.805, 6.241], [0.279, 1.389, 13.716], [4.298, 7.388, 17.989], [6.762, 8.511, 11.286], [0.885, 4.252, 10.5], [10.291, 7.312, 7.963], [7.688, 7.738, 7.438], [4.943, 3.433, 7.552], [7.108, 10.134, 13.92], [8.811, 6.591, 7.771], [9.366, 3.856, 6.498], [3.839, 0.305, 6.196], [4.11, 8.002, 10.894], [5.399, 0.698, 6.593], [1.284, 5.648, 11.095], [8.796, 5.312, 12.595], [8.446, 7.993, 14.508], [2.114, 9.431, 11.263], [4.814, 0.238, 19.956], [8.709, 4.104, 11.527], [5.242, 8.067, 8.651], [7.278, 3.993, 10.787], [9.789, 4.219, 10.33], [3.756, 8.474, 9.222], [8.5, 3.417, 5.108], [6.584, 8.789, 8.028], [3.308, 1.527, 11.371], [6.865, 3.682, 19.252], [1.533, 9.385, 7.048], [3.312, 3.668, 7.341], [7.314, 9.8, 9.077], [5.551, 1.48, 12.775], [0.505, 9.265, 9.44], [5.182, 1.82, 7.783], [8.107, 9.448, 14.997], [7.615, 2.144, 14.091], [2.862, 2.785, 12.321], [1.046, 8.33, 8.226], [9.487, 10.272, 15.242], [8.492, 9.568, 23.291], [4.994, 0.503, 24.818], [6.596, 8.955, 18.717], [6.82, 8.101, 20.608], [1.556, 9.569, 21.145], [7.702, 0.372, 18.034], [5.189, 9.64, 21.143], [2.036, 7.122, 19.708], [10.204, 10.238, 20.422], [10.239, 5.436, 23.009], [1.487, 4.316, 23.295], [3.242, 0.18, 23.006], [3.24, 5.427, 23.0], [7.284, 6.359, 19.719], [10.242, 0.185, 22.998], [3.837, 9.779, 19.101], [0.336, 2.054, 17.811], [6.741, 6.903, 24.391], [1.489, 0.502, 24.819], [1.656, 5.726, 17.238], [3.782, 5.485, 17.267], [1.487, 2.944, 24.769], [8.414, 9.34, 21.084], [0.841, 1.652, 19.957], [4.986, 2.945, 24.773], [8.151, 4.922, 18.22], [3.239, 2.901, 22.813], [3.617, 4.12, 11.98], [6.933, 2.554, 20.815], [8.488, 5.755, 24.825], [7.825, 1.983, 16.998], [3.574, 4.63, 19.132], [1.397, 4.024, 21.078], [3.251, 4.212, 15.82], [10.24, 8.158, 22.812], [6.74, 8.157, 22.808], [5.462, 5.289, 19.779], [10.241, 6.906, 24.397], [4.99, 5.754, 24.814], [5.183, 3.947, 21.19], [10.242, 2.909, 22.811], [8.387, 4.073, 21.223], [3.241, 6.9, 24.388], [3.24, 8.153, 22.804], [10.242, 1.652, 24.393], [6.742, 0.184, 23.001], [6.741, 1.65, 24.396], [2.772, 2.989, 20.048], [8.723, 1.526, 20.729], [8.492, 0.502, 24.819], [1.49, 9.567, 23.29], [3.241, 1.65, 24.397], [10.077, 3.123, 20.735], [6.257, 0.914, 19.454], [8.49, 8.197, 24.764], [0.673, 7.314, 18.294], [4.99, 8.195, 24.762], [8.492, 2.944, 24.767], [4.99, 4.312, 23.294], [6.741, 5.432, 23.003], [8.491, 4.319, 23.296], [1.147, 0.854, 16.23], [7.936, 4.515, 16.27], [5.311, 2.095, 16.15], [1.493, 8.196, 24.763], [4.992, 9.566, 23.29], [4.079, 1.557, 20.472], [3.191, 8.362, 20.575], [1.493, 5.754, 24.82], [2.295, 2.508, 18.092], [6.736, 2.905, 22.816], [4.939, 7.097, 20.654], [0.351, 3.284, 16.127], [1.516, 8.355, 16.701], [9.548, 6.255, 18.073], [5.959, 4.411, 14.595], [3.99, 5.286, 13.783], [9.709, 3.55, 18.723], [6.275, 7.256, 16.06], [7.3, 9.688, 16.429], [3.48, 6.802, 15.508], [6.791, 2.992, 15.601], [2.723, 8.506, 15.37], [10.3, 8.777, 19.187], [10.056, 5.945, 15.024], [5.7, 5.179, 17.713], [7.646, 6.03, 14.589], [0.251, 6.575, 12.848], [2.668, 7.609, 13.249], [3.154, 2.043, 15.956], [9.606, 0.513, 18.428], [1.5, 9.644, 14.309], [1.693, 5.112, 13.897], [5.522, 8.446, 17.13], [0.977, 4.93, 15.626], [4.171, 9.516, 16.034]]}, "notes_on_the_results": {"known_limit": "Where our DFT code holds a lanthanide's 4f shell in the core, it uses pslibrary's PAW files with an added f projector. That projector was set by agreement with VASP, so a repeat in VASP isn't wholly independent. "}, "run_times": ["melt and quench of 2 cells with the learned potential PET-MAD, 64 runs (168 atoms): 2,110 to 5,756 s each on 4 vCPUs (AMD EPYC, Intel Xeon).", "r²SCAN relaxation in our DFT code, 128 runs (168 atoms): 141 to 1,227 s each on 16 vCPUs (AMD EPYC, Intel Xeon).", "HSE06 single point in our DFT code, 4 runs (168 atoms): 643 to 1,823 s each on 16 vCPUs (AMD EPYC, Intel Xeon)."]}